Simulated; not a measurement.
{"formula": "CsTmS2", "space_group": "R-3m", "property": "doping limits", "method": {"name": "r²SCAN+rVV10 supercells of the charged native defects, at one k-point, corrected for their size, and set against HSE06's band edges", "program": "VASP 6.6.1, with our DFT code for the band edges and the permittivity, and pydefect 0.10.1 for the correction", "known_error": "Where two crystals' limits differed by 0.75 eV or more, the one with the lower value had reached the higher measured carrier density in 26 of 26 p-type pairs, mostly against three oxides, and 36 of 47 n-type ones, and in wide gaps the limits can be too hopeful by 0.7 eV or more."}, "notes": ["The limits are from vacancies of Cs, Tm and S; interstitial Cs, Tm and S; the antisites S on Cs, S on Tm, Cs on S, Tm on S and Tm on Cs. Net charges are in brackets, with any spin. With its electrons paired, each is taken at its usual charges, or, if it has none, at growing charges of both signs, up to one that is too great for it, and beyond 4 only as far as its ions' full charges lead. Unpaired electrons are tried where one of those states has a level for them. A listed state needn't be the defect's stable one anywhere in the gap, and at a high charge may include carriers that the host traps beside it. The supercell has 48 atoms, and its images lie 11.5 Å apart. There, at one mean-value k-point, away from Γ, VASP relaxed 67 defect structures with PBEsol, and then, with r²SCAN+rVV10, each defect's best at each charge that it held. A relaxation stops, often at its first step in the second functional, once it is predicted to gain under 4 meV more in the first or 8 meV in the second, and that gain is counted. One that runs out of steps may have up to 50 meV left. The size correction (after Kumagai and Oba) uses a static permittivity of 8.8 to 12.7 by axis.", "A limit is the Fermi level at which the first of these native defects costs nothing, and says nothing of whether a dopant dissolves or is shallow.", "The remaining notes are on the crystal's structure and ground state.", "Tm is calculated as trivalent, with its 4f electrons held in the core, so their moment and levels are left out. Its PAW file is pslibrary's, regenerated with an added f projector that was set by agreement with VASP.", "Tm's empty 4f level may really lie below the conduction band, and narrow the gap.", "The gap in r²SCAN+rVV10 is usually too narrow, unless a real 4f level lies inside it."], "caution": "Some of these results are doubtful; see the notes after them.", "values": {"host_band_gap_eV": 3.0, "p_type_limit_above_valence_band_eV": -0.3, "n_type_limit_below_conduction_band_eV": -0.85, "growth_for_these_limits": "the best for each doping"}, "structure": {"cell": {"a": 3.995, "c": 23.999}, "sites": [["Cs", "3a", 0, 0, 0], ["Tm", "3b", 0, 0, 0.5], ["S", "6c", 0, 0, 0.2269]], "relaxed_in": "r²SCAN+rVV10", "starting_structure": "a calculated one from the Materials Project"}, "ground_state": {"method": "r²SCAN+rVV10", "program": "our DFT code", "energy_above_hull_meV_per_atom": 0, "magnetic_order_without_4f_moments": "none"}, "notes_on_the_results": {"notes": ["Aligned by the mean electrostatic potential, HSE06's valence-band top lies 0.37 eV below r²SCAN+rVV10's, and its conduction-band bottom 0.23 eV above r²SCAN+rVV10's, whose gap is 2.40 eV with the supercell's settings. The 4f electrons of Tm are held in the core, so any band edge, level or trapping that they would bring is left out. The chemical potentials are bounded by the crystal's competing phases, calculated in our DFT code with r²SCAN+rVV10 at 0 K. Any lower form of its own formula is ignored.", "p-type limit: −0.30 eV, counted from the valence-band top into the gap, and so inside the band. Only with the Fermi level there would S on Cs (+) and the S vacancy (2+) cost nothing. In a gap this wide, the error in that edge leaves it open whether p-type doping is hindered. This is in the growth that favours p-type doping most, with chemical potentials, counted from the elements at 0 K, of −2.40 eV for Cs, −6.04 eV for Tm and −0.13 eV for S, in equilibrium with solid Cs₂S₅ from the Materials Project.", "In that growth, with the Fermi level at the valence-band top, the formation energies, in the order in which the donors would pin it, are 0.30 eV for S on Cs (+), 0.60 eV for the S vacancy (2+), 1.18 eV for Tm on Cs (2+), 1.86 eV for Cs on S (3+), 2.87 eV for interstitial Tm (3+), 6.17 eV for Tm on S (5+), 6.15 eV for Tm on S (4+, spin 1/2), 1.78 eV for S on Tm (+), 4.98 eV for interstitial Tm (2+, spin 1/2), 7.48 eV for Tm on S (3+, spin 1), 3.43 eV for interstitial Cs (+), 3.48 eV for Tm on Cs (+, spin 1/2), 9.06 eV for Tm on S (2+, spin 1/2) and 11.82 eV for Tm on S (+, spin 1). Where a defect costs more at a greater charge, by these energies it never takes that charge with the Fermi level in the gap. S on Cs (+) has 3 S at 2.09 to 3.54 Å and 3 Cs at 3.44 to 4.15 Å, where Cs had 6 S at 3.44 Å and 6 Cs at 4.00 Å (of which 3 Cs are now 4.25 to 4.80 Å away and 3 S are now 4.12 to 4.85 Å away), and lies 1.6 Å off the site.", "n-type limit: −0.85 eV, counted from the conduction-band bottom into the gap, and so inside the band. Only with the Fermi level there would the Cs vacancy (−) cost nothing. This is in the growth that favours n-type doping most, with chemical potentials, counted from the elements at 0 K, of 0.00 eV for Cs, −0.37 eV for Tm and −4.17 eV for S, in equilibrium with elemental Cs and solid TmS from the Materials Project.", "In that growth, with the Fermi level at the conduction-band bottom, the formation energies, in the order in which the acceptors would pin it, are 0.85 eV for the Cs vacancy (−), 4.35 eV for the Tm vacancy (3−), 5.61 eV for S on Cs (3−), 11.04 eV for S on Tm (5−), 10.20 eV for S on Tm (4−, spin 1/2), 5.19 eV for S on Cs (2−, spin 1/2), 5.40 eV for interstitial S (2−), 8.96 eV for S on Tm (3−), 6.09 eV for the Tm vacancy (2−, spin 1/2), 10.19 eV for S on Tm (2−, spin 1/2), 5.15 eV for Tm on S (−, spin 1), 5.75 eV for S on Cs (−), 5.78 eV for interstitial S (−, spin 1/2) and 11.21 eV for S on Tm (−). Where a defect costs more at a greater charge, by these energies it never takes that charge with the Fermi level in the gap. Around the Cs vacancy (−), its 6 nearest S (at first 3.44 Å away) move by under 0.05 Å on average, and its 6 nearest Cs (at first 4.00 Å away) move about 0.15 Å inwards.", "HSE06 often falls short in a gap this wide. DD-RSH-CAM, a hybrid whose exact exchange follows the crystal's screening in r²SCAN, puts the band edges 3.7 eV apart, by our DFT code and without spin–orbit coupling. With its edges in place of HSE06's, the same defects would give a p-type limit of 0.09 eV and an n-type limit of −0.57 eV. In our tests on four oxides and nitrides, published n-type limits lay within about 0.2 eV of DD-RSH-CAM's, and three p-type ones between the two hybrids'.", "S on Cs (3+), S on Cs (2+), S on Tm (3+) and S on Tm (2+) are left out, since each doesn't hold that charge here, and takes electrons from the valence band or from distant atoms. Cs on S (+), the S vacancy (2−), the S vacancy (−), Cs on S (−), Tm on S (3−) and Tm on S (2−) are left out, since each doesn't hold that charge here, and gives electrons to the conduction band or to distant atoms. Whether a defect holds a charge was tested only in PBEsol or r²SCAN, so a state that is left out might be held with the Fermi level between r²SCAN's band edge and HSE06's. Both limits lie beyond r²SCAN's own band edges, so such a state could pin the Fermi level sooner. A hole or an electron in a wide orbital that is made of a band's own states is taken to move with that band's edge from r²SCAN to HSE06. The formation energies above include that change, which is 0.47 eV for Tm on S (−, spin 1). Far inside a band, a charge state that wasn't calculated can form first. So may one that the defect doesn't hold at the band's edge. Such a limit can therefore be too hopeful, by up to about 1 eV.", "Another form of this crystal is 2 meV per atom lower, so this one may be unstable to a distortion that this supercell can't hold."]}, "run_times": {"this_property": ["Our DFT code, r²SCAN single point, 2 runs (4 atoms): 5 s (100 k-points) and 6 s (392 k-points) on 4 vCPUs (AMD EPYC).", "Our DFT code, r²SCAN single point with band energies, 3 runs (4 atoms): from 6 s (100 k-points, bands at 13 k-points) to 7 s (100 k-points, bands at 60 k-points) on 4 vCPUs (AMD EPYC), summing to 19 s.", "Our DFT code, HSE06 single point with band energies (4 atoms, 100 k-points, bands at 1 k-point): 16 s on 16 vCPUs (AMD EPYC).", "Our DFT code, r²SCAN DFPT Γ-point phonons, permittivity and Born charges with their ground state (4 atoms, 100 k-points, 240-point k-mesh for the field's response in a reduced basis, 1,600-point k-mesh for the sum of the electric susceptibility): 3.3 min on 4 vCPUs (AMD EPYC).", "pydefect, finite-size charge corrections, 99 runs: 2 to 4 s each on 4 vCPUs, summing to 3.4 min.", "Our DFT code, r²SCAN DFPT permittivity and Born charges with their ground state (4 atoms, 100 k-points, 240-point k-mesh for the field's response in a reduced basis, 1,600-point k-mesh for the sum of the electric susceptibility): 1.8 min on 4 vCPUs (AMD EPYC).", "Our DFT code, RPA@r²SCAN dielectric matrix at one q-point with its ground state (4 atoms, 4 k-points, 993 empty bands, 150 eV screening cutoff): 6 s on 16 vCPUs (Intel Xeon).", "Our DFT code, DD-RSH-CAM single point (4 atoms, 100 k-points): 26 s on 16 vCPUs (Intel Xeon).", "Our DFT code, DD-RSH-CAM's screened stand-in single point with band energies (4 atoms, 100 k-points, bands at 1 k-point): 37 s on 16 vCPUs (Intel Xeon).", "Its runs, timed or not, include those on the perfect crystal, and any on an element, but not those behind its hull of competing phases."]}}